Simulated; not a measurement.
{"formula": "CrTiTe4", "space_group": "P2/m", "property": "magnetic moments under pressure", "method": {"name": "r²SCAN+rVV10, from cells of slightly less and more volume with the shape and atoms relaxed, at 0 K", "program": "dft", "known_error": "In our tests of r²SCAN on three strongly magnetic metals, the net moment's fall with pressure was within 12% of the measured one in two of them, but three times too small in YFe₂, and in 29 crystals whose d ln m/d ln V was 1 or more, another meta-GGA found no magnetic order in half, and typically differed by a factor of two in the rest."}, "notes": ["Its molecules, chains or layers are only weakly bound to one another, so the modulus, and any slope per GPa, is rough.", "The values leave out spin–orbit coupling.", "The remaining notes are on the crystal's structure and ground state.", "r²SCAN+rVV10 can give a metal moments that are too large, or that the real one lacks, and can choose the wrong order."], "values": {"log_moment_slope_with_log_volume": 0.27, "hydrostatic_bulk_modulus_GPa": 29.2}, "structure": {"cell": {"a": 6.434, "b": 3.76, "c": 7.141, "beta": 107.63}, "sites": [["Cr", "1a", 0, 0, 0], ["Ti", "1e", 0.5, 0.5, 0], ["Te", "2m", 0.2465, 0, 0.7496], ["Te", "2n", 0.2438, 0.5, 0.2459]], "relaxed_in": "r²SCAN+rVV10", "starting_structure": "a calculated one from the Alexandria database"}, "ground_state": {"method": "r²SCAN+rVV10", "program": "dft", "energy_above_hull_meV_per_atom": 23, "magnetic_order": "antiferromagnetic"}, "notes_on_the_results": {"notes": ["With 2% less and more volume (steps of 0.02 in ln V), and the shape and atoms relaxed, in the same magnetic order, the pressure changes by +0.64 and −0.53 GPa, which is a bulk modulus of 29.2 GPa. Each 1% of volume changes a by 0.22%, b by 0.19% and c by 0.56%, and the angles too.", "The integral of the spin density's size, which is 0.65 μB per atom, changes by −0.56% when squeezed and by +0.51% when stretched, so d ln m/d ln V is 0.27.", "The remaining notes are on the crystal's structure and ground state.", "Another structure of this formula, one from Alexandria in space group C2/m, lies 9 meV per atom below the crystal."]}, "run_times": {"this_property": ["r²SCAN+rVV10 relaxation in a fixed cell, 9 runs (12 atoms, 264 k-points, spin-polarised): from 39 s (1 step) to 84 s (4 steps) on 16 vCPUs, summing to 10 min."]}}